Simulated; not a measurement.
{"formula": "C12H8ClNO5S", "space_group": "P-1", "property": "orbital make-up of the electronic states", "method": {"name": "r²SCAN+rVV10, with Löwdin's projections of the states", "program": "our DFT code", "known_error": "In our tests on 61 crystals, our DFT code and VASP agreed within 0.05 eV on a centre and 1 point on a share nine times in ten, but another choice of orbitals often changes a share by 10 to 60% of itself, and typically moves a centre by 0.1 eV, or by 0.3 for an early metal's d and 0.7 for a metal's p."}, "notes": ["Our DFT code projects the states on free atoms' orbitals, made orthogonal by Löwdin's method, and our own script averages over energy, so counts and shares are approximate.", "A shell's centre is the mean energy of the middle 80% of its filled states, over all its element's atoms, and its marks are the means around their 10% and 90% points. Its count includes its share of the bonds, so a formally empty shell has one too.", "Energies are from the valence-band top, and states are counted down to −12 eV. A shell may have gaps between its marks, so its centre is a mean and needn't be a level. Weight in a distant band can pull a mark far out, and the centre too.", "The shares of the highest filled and the lowest empty state are means over any states that are degenerate with them. Those within 0.3 eV can differ, since a flatter band nearby can outweigh that state.", "The rest of the states lies in shells that aren't named, such as most elements' outer s, or in no orbital, as between the atoms.", "The remaining notes are on the crystal's structure and ground state.", "In a crystal of molecules, the gap in r²SCAN+rVV10 was typically 35 to 45% narrower than by G₀W₀ in our tests."], "caution": "Some of these results are doubtful; see the notes after them.", "values": {"filled_shells": {"C 2p": {"electrons_per_atom": 2.8, "centre_eV": -4.62, "lower_mark_eV": -9.2, "upper_mark_eV": -0.9}, "H 1s": {"electrons_per_atom": 0.7, "centre_eV": -5.57, "lower_mark_eV": -9.5, "upper_mark_eV": -3.1}, "O 2p": {"electrons_per_atom": 4.5, "centre_eV": -3.83, "lower_mark_eV": -8.1, "upper_mark_eV": -1.5}, "N 2p": {"electrons_per_atom": 1.8, "centre_eV": -7.81, "lower_mark_eV": -8.5, "upper_mark_eV": -6.4}, "S 3p": {"electrons_per_atom": 1.5, "centre_eV": -7.48, "lower_mark_eV": -11.0, "upper_mark_eV": -3.9}, "Cl 3p": {"electrons_per_atom": 5.1, "centre_eV": -2.98, "lower_mark_eV": -6.3, "upper_mark_eV": -1.1}}, "shares_within_0.3_eV_of_the_valence_band_top_percent": {"C 2p": 75, "Cl 3p": 16, "O 2p": 7, "the rest": 2}, "shares_within_0.3_eV_of_the_conduction_band_bottom_percent": {"O 2p": 41, "C 2p": 31, "N 2p": 25, "the rest": 3}, "shares_of_the_highest_filled_state_percent": {"C 2p": 74, "Cl 3p": 17, "O 2p": 7, "the rest": 2}, "shares_of_the_lowest_empty_state_percent": {"O 2p": 39, "C 2p": 34, "N 2p": 23, "the rest": 3}}, "structure": {"cell": {"a": 7.387, "b": 8.374, "c": 10.746, "alpha": 68.02, "beta": 82.31, "gamma": 78.28}, "sites": [["C", "2i", -0.0005, 0.4617, 0.3516], ["C", "2i", 0.0388, 0.8062, 0.6741], ["C", "2i", 0.1082, 0.6405, 0.6726], ["C", "2i", 0.1451, 0.1287, 0.3544], ["C", "2i", 0.1834, 0.3931, 0.3789], ["C", "2i", 0.2039, 0.9469, 0.8998], ["C", "2i", 0.2342, 0.7803, 0.9968], ["C", "2i", 0.2567, 0.2245, 0.383], ["C", "2i", 0.3531, 0.0287, 0.8321], ["C", "2i", 0.4379, 0.2271, 0.0428], ["C", "2i", 0.413, 0.6923, 0.0258], ["C", "2i", 0.4683, 0.0583, 0.1378], ["H", "2i", 0.06, 0.4087, 0.6497], ["H", "2i", 0.1262, 0.8811, 0.6949], ["H", "2i", 0.064, 0.015, 0.8775], ["H", "2i", 0.1182, 0.7177, 0.0517], ["H", "2i", 0.2703, 0.4702, 0.3981], ["H", "2i", 0.334, 0.1605, 0.759], ["H", "2i", 0.3985, 0.1689, 0.4076], ["H", "2i", 0.4379, 0.5629, 0.1017], ["O", "2i", 0.0999, 0.8261, 0.3552], ["O", "2i", 0.317, 0.9722, 0.19], ["O", "2i", 0.3761, 0.4444, 0.6685], ["O", "2i", 0.3869, 0.654, 0.7377], ["O", "2i", 0.3958, 0.8497, 0.4294], ["N", "2i", 0.3045, 0.5746, 0.6946], ["S", "2i", 0.2427, 0.9235, 0.3454], ["Cl", "2i", 0.2135, 0.3343, 0.0084]], "relaxed_in": "r²SCAN+rVV10", "starting_structure": "a measured one from the Crystallography Open Database"}, "ground_state": {"method": "r²SCAN+rVV10", "program": "our DFT code", "energy_above_hull_meV_per_atom": 401, "magnetic_order": "none"}, "notes_on_the_results": {"notes": ["What a shell has below the lowest energy that is counted, as in the 2s bands of N, O and F, is left out, so its count can be short. That limit may run through a band here, so the marks and centres of S 3p may depend on it."]}, "run_times": {"this_property": ["Our DFT code, r²SCAN+rVV10 single point with density of states (56 atoms, 48 k-points, 384-point k-mesh for the density of states): 2.1 min on 16 vCPUs (AMD EPYC)."]}}